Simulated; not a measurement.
{"material": "amorphous Si₇₀B₁₅La₁₅ oxide", "family": "silicate glasses and oxynitrides", "design": {"base": "Si", "second": "B", "second_percent": 15, "third": "La", "third_percent": 15, "fourth": null, "fourth_percent": 0, "nitrogen": 0}, "nominal_atomic_percent": {"B": 5.26, "La": 5.26, "O": 64.91, "Si": 24.56}, "method": "One cell of this glass, which learned potentials quenched from the melt and DFT then relaxed. One cell's values scatter about the glass's. Springs kept the hot anions from pairing. So fast a quench leaves more disorder than a real glass has, and the composition may really crystallise or unmix. VASP then calculated the cells in r²SCAN+rVV10 at one k-point, without spin. A cell counts as relaxed if no force is over 0.15 eV/Å. A learned potential proposes how the ions follow a strain or a field, and directions in which it slides are pinned. That can leave one cell's modulus a fifth too high. The moduli are Voigt's averages, an upper bound. Neighbours are counted within 1.32 times the cation's usual distance to its three nearest anions, and their means are over the cations. The mean bond length averages each kind of bond's median. The formation energy is from the elements' crystals and molecules, whose runs had their own cutoff and k-meshes, with no correction. The electrons' responses are plain r²SCAN's. The spectrum is of independent electrons on a finer mesh, with the empty bands raised by HSE06's shift. Tauc's line is fitted where α is 30,000 to 200,000 per cm, and no gap is given where it ends well below the cells' lowest transitions. The index is at 633 nm, from ε∞ in a finite field, with that spectrum's dispersion.", "check_against_measurements": {"summary": "Against measurements on dense films and bulk glasses of oxides and oxynitrides, this method's mean error, and its root-mean-square error in a change, were: density 1% low and 5% (45 cases); Young's modulus 18% low and 21% (29 cases); index 1% high and 3% (34 cases); dielectric constant κ 3% low and 37% (76 cases); Tauc gap 13% low and 23% (31 cases, and 1 with no value). Over amorphous materials of all sorts, they were 1% high and 2% for 50 bond lengths, and 1% high and 13% for 53 coordination numbers. No formation energy or thermal conductivity was compared.", "properties": {"density": {"bar": "met", "least_change_taken_as_resolved": "12%"}, "Young's modulus": {"bar": "missed, with an error in a change of 21% (23% among films), against a bar of 11% and 64% for predicting no change", "least_change_taken_as_resolved": "26%"}, "refractive index": {"bar": "missed, with an error in a change of 4.1% among films, against a bar of 3.5% and 19% for predicting no change", "least_change_taken_as_resolved": "7%"}, "dielectric constant κ": {"bar": "missed, with an error in a change of 37% (45% among films), against a bar of 15% and 90% for predicting no change", "least_change_taken_as_resolved": "57%"}, "Tauc gap": {"bar": "missed, with an error in a change of 23%, against a bar of 9% and 39% for predicting no change", "least_change_taken_as_resolved": "26%"}, "mean bond length": {"bar": "missed, with an error in a change of 2.7% among films, against a bar of 2% and 22% for predicting no change", "least_change_taken_as_resolved": "4%"}, "mean coordination number": {"bar": "missed, with an error in a change of 13% (15% among films), against a bar of 10% and 69% for predicting no change", "least_change_taken_as_resolved": "17%"}}}, "caution": "Some of these results are doubtful; see the notes after them.", "atoms_in_the_cell": {"B": 5, "La": 5, "O": 63, "Si": 24}, "density_g_per_cm3": 2.871, "youngs_modulus_gpa": 55.688, "mean_coordination": 4.176, "mean_bond_length_angstrom": 1.778, "formation_energy_ev_per_atom": -3.037, "static_dielectric_constant": 5.587, "refractive_index": 1.559, "tauc_gap_ev": 6.787, "bulk_modulus_gpa": 34.843, "shear_modulus_gpa": 22.571, "electronic_dielectric_constant": 2.404, "hse06_gap_between_levels_at_gamma_ev": 5.948, "failures": [], "structure_from_the_learned_potential": {"cubic_cell_side_angstrom": 11.164, "positions_angstrom": {"B": [[1.679, 3.164, 11.144], [10.484, 10.027, 1.594], [7.299, 8.08, 7.905], [5.02, 1.549, 6.524], [6.986, 4.275, 7.286]], "La": [[6.436, 0.891, 2.97], [11.039, 8.68, 9.801], [10.021, 1.075, 4.751], [9.371, 6.839, 1.731], [5.745, 4.478, 1.375]], "O": [[6.982, 9.391, 8.238], [6.266, 2.141, 0.923], [6.043, 4.322, 8.258], [3.686, 8.937, 0.913], [1.038, 5.492, 9.202], [10.781, 2.178, 6.586], [1.953, 2.013, 5.464], [10.39, 10.081, 5.469], [7.682, 1.148, 5.043], [8.604, 0.301, 7.304], [0.423, 1.699, 2.504], [3.545, 4.379, 8.948], [9.891, 4.093, 9.467], [7.211, 9.87, 5.598], [0.409, 4.056, 4.939], [2.02, 8.351, 10.112], [2.205, 2.133, 0.677], [8.973, 8.294, 4.054], [10.045, 6.52, 8.294], [4.345, 2.415, 7.347], [2.482, 6.374, 4.368], [6.496, 0.147, 10.211], [7.201, 5.546, 4.913], [8.202, 7.707, 6.939], [8.983, 1.511, 2.568], [10.298, 6.399, 10.811], [8.985, 3.668, 4.715], [2.671, 8.764, 3.253], [10.054, 1.465, 9.174], [4.963, 5.891, 3.587], [10.601, 10.135, 2.965], [1.374, 4.394, 0.556], [2.187, 10.939, 1.871], [3.225, 6.357, 0.296], [10.192, 5.387, 3.134], [6.322, 6.019, 11.028], [4.599, 1.509, 5.196], [9.909, 5.968, 5.737], [4.647, 7.833, 9.93], [5.971, 0.7, 6.993], [7.845, 2.5, 10.059], [7.559, 10.1, 2.939], [8.121, 5.002, 7.41], [3.602, 3.948, 4.786], [5.192, 2.481, 9.844], [6.54, 3.407, 3.466], [10.427, 8.834, 0.977], [3.071, 1.95, 3.117], [0.337, 7.916, 4.138], [8.865, 10.33, 9.699], [10.955, 10.312, 8.277], [10.116, 2.573, 0.381], [7.189, 6.106, 2.369], [3.17, 4.78, 2.33], [6.766, 3.449, 6.209], [4.64, 10.599, 2.781], [1.63, 3.884, 7.263], [1.336, 6.702, 2.055], [1.544, 3.003, 9.801], [6.389, 7.969, 4.154], [10.452, 0.019, 0.848], [7.025, 8.664, 10.728], [6.792, 7.077, 8.67]], "Si": [[6.49, 6.433, 3.78], [3.383, 9.842, 2.226], [6.476, 1.751, 10.542], [2.199, 5.58, 1.262], [7.521, 9.13, 4.181], [1.935, 4.213, 8.784], [9.68, 0.049, 8.502], [9.016, 6.285, 7.032], [6.167, 7.337, 10.157], [4.772, 3.384, 8.572], [7.348, 0.169, 6.28], [3.516, 5.254, 3.872], [3.337, 7.923, 10.87], [0.852, 3.035, 6.148], [10.589, 5.536, 9.502], [10.171, 4.816, 4.608], [9.468, 2.65, 10.053], [10.402, 9.102, 4.253], [7.284, 9.961, 9.762], [1.974, 1.354, 2.074], [3.298, 2.352, 4.665], [1.72, 7.499, 3.46], [10.201, 1.472, 1.57], [7.365, 3.901, 4.749]]}}, "structure_relaxed_by_dft": {"cubic_cell_side_angstrom": 11.202, "positions_angstrom": {"B": [[1.677, 3.19, 11.176], [10.489, 10.058, 1.579], [7.333, 8.1, 7.944], [5.046, 1.563, 6.522], [7.004, 4.276, 7.31]], "La": [[6.455, 0.881, 2.967], [11.15, 8.724, 9.824], [10.066, 1.094, 4.732], [9.376, 6.866, 1.707], [5.791, 4.515, 1.41]], "O": [[7.017, 9.417, 8.276], [6.253, 2.156, 0.916], [6.027, 4.35, 8.25], [3.724, 8.959, 0.949], [1.02, 5.502, 9.218], [10.799, 2.184, 6.583], [1.946, 2.027, 5.474], [10.417, 10.138, 5.46], [7.73, 1.154, 5.039], [8.629, 0.304, 7.332], [0.416, 1.695, 2.49], [3.53, 4.358, 8.974], [9.91, 4.113, 9.501], [7.258, 9.915, 5.618], [0.392, 4.07, 4.946], [2.073, 8.318, 10.188], [2.206, 2.161, 0.679], [8.999, 8.323, 4.073], [10.05, 6.531, 8.316], [4.363, 2.421, 7.348], [2.49, 6.409, 4.385], [6.538, 0.156, 10.243], [7.18, 5.536, 4.973], [8.2, 7.71, 6.945], [9.001, 1.52, 2.555], [10.338, 6.434, 10.835], [9.008, 3.692, 4.699], [2.657, 8.816, 3.269], [10.079, 1.481, 9.186], [4.973, 5.91, 3.61], [10.614, 10.154, 2.951], [1.404, 4.433, 0.544], [2.208, 10.989, 1.865], [3.303, 6.357, 0.354], [10.228, 5.444, 3.14], [6.477, 6.052, 11.116], [4.612, 1.529, 5.194], [9.917, 5.976, 5.755], [4.722, 7.825, 10.029], [6.004, 0.711, 6.979], [7.872, 2.509, 10.101], [7.553, 10.106, 2.95], [8.137, 5.007, 7.442], [3.606, 3.966, 4.815], [5.226, 2.474, 9.835], [6.549, 3.411, 3.49], [10.429, 8.867, 0.951], [3.057, 1.973, 3.127], [0.336, 7.957, 4.148], [8.907, 10.375, 9.721], [10.994, 10.352, 8.306], [10.144, 2.587, 0.371], [7.225, 6.127, 2.441], [3.164, 4.781, 2.37], [6.821, 3.417, 6.242], [4.638, 10.651, 2.819], [1.606, 3.887, 7.283], [1.363, 6.736, 2.061], [1.507, 3.017, 9.835], [6.414, 7.984, 4.223], [10.46, 0.021, 0.839], [7.09, 8.713, 10.779], [6.863, 7.104, 8.742]], "Si": [[6.498, 6.448, 3.841], [3.392, 9.881, 2.246], [6.495, 1.765, 10.572], [2.227, 5.597, 1.286], [7.544, 9.15, 4.21], [1.915, 4.215, 8.806], [9.715, 0.056, 8.523], [9.024, 6.291, 7.054], [6.255, 7.36, 10.235], [4.775, 3.389, 8.581], [7.393, 0.184, 6.286], [3.52, 5.275, 3.9], [3.401, 7.921, 10.954], [0.84, 3.046, 6.156], [10.609, 5.559, 9.525], [10.196, 4.844, 4.607], [9.496, 2.662, 10.076], [10.429, 9.137, 4.255], [7.328, 10.002, 9.794], [1.979, 1.367, 2.068], [3.298, 2.367, 4.677], [1.724, 7.535, 3.472], [10.225, 1.48, 1.559], [7.385, 3.896, 4.775]]}}, "notes_on_the_results": {"known_limit": "Over the 6 cells of amorphous Si₇₀B₁₅La₁₅ oxide, 2 of the 31 B atoms have only two neighbours. The learned potential's fast quench often leaves such atoms, so boron's coordination here, and the properties that depend on it, needn't be a real glass's."}, "run_times": ["melt and quench on the learned potential PET-MAD-S 1.6 (with VASP's single points, to correct its pressure), 6 runs (97 to 102 atoms): 3,714 to 5,139 s each on 4 vCPUs (AMD EPYC, Intel Xeon).", "r²SCAN+rVV10 relaxation in VASP, 6 runs (97 to 102 atoms): 290 to 1,336 s each on 16 vCPUs (AMD EPYC, Intel Xeon).", "r²SCAN response to a field in VASP, 4 runs (97 atoms): 1,039 to 1,131 s each on 16 vCPUs (Intel Xeon).", "r²SCAN response to a field in VASP (again, by damped steps, as the Born charges had missed their sum rule), 2 runs (97 atoms): 2,833 to 3,652 s each on 16 vCPUs (AMD EPYC).", "r²SCAN+rVV10 force constants in VASP, 4 runs (97 atoms): 904 to 1,131 s each on 16 vCPUs (AMD EPYC, Intel Xeon).", "r²SCAN+rVV10 elastic constants in VASP, 6 runs (97 to 102 atoms): 702 to 2,259 s each on 16 vCPUs (AMD EPYC, Intel Xeon).", "HSE06 levels in VASP, 4 runs (97 atoms): 181 to 256 s each on 16 vCPUs (AMD EPYC, Intel Xeon).", "r²SCAN optical spectrum in VASP, 4 runs (97 atoms): 443 to 765 s each on 16 vCPUs (AMD EPYC, Intel Xeon)."]}